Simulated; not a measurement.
{"material": "amorphous C₅₇Si₃₂H₁₁ at 2.362 g/cm³", "nominal_atomic_percent": {"C": 57.0, "H": 11.0, "Si": 32.0}, "how_its_cells_were_made": "Learned potentials (NEPs) cooled 6 melts of about 109 atoms (starting temperature 3500 to 4000 K) at 7.7 to 33 K/ps, at the stated density. Of several coolings of each, the amorphous one of lowest energy was annealed by the learned potential PET-MAD. The amorphous ones were 4 from NEP89 and 2 from the NEP fitted to PBEsol. VASP, in r²SCAN+rVV10 without spin, then relaxed each glass's atoms at 0 K. Springs hindered gas molecules from forming while it was hot. The density is an input. So fast a quench leaves far more dangling bonds than a real film has, and the composition may really crystallise or unmix.", "cell": "Number 2 of 6. One cell's values scatter about the glass's.", "atoms_in_the_cell": {"C": 61, "H": 12, "Si": 34}, "structure": {"method": "A learned potential's quench, last relaxed in r²SCAN+rVV10 by our DFT code.", "cubic_cell_side_angstrom": 10.612, "positions_angstrom": {"C": [[3.86, 8.45, 9.82], [0.55, 5.8, 7.31], [1.69, 9.59, 4.95], [9.37, 2.13, 3.08], [7.78, 1.3, 1.24], [9.05, 5.71, 9.77], [1.94, 4.8, 5.71], [3.9, 8.82, 5.72], [6.37, 2.85, 9.34], [8.22, 0.13, 5.97], [9.57, 9.16, 7.72], [10.33, 0.35, 4.65], [3.13, 9.42, 4.7], [5.83, 6.69, 0.66], [6.31, 8.22, 7.56], [3.0, 4.12, 4.96], [0.55, 5.51, 3.66], [8.57, 1.15, 2.49], [1.95, 8.39, 7.11], [8.72, 2.1, 9.17], [3.47, 0.87, 7.11], [1.85, 5.07, 7.06], [1.93, 6.26, 9.69], [6.79, 0.41, 8.98], [8.36, 8.78, 0.23], [10.6, 6.03, 5.98], [10.32, 9.45, 6.56], [9.47, 6.76, 5.55], [0.83, 5.43, 5.04], [6.55, 5.67, 2.9], [5.58, 3.66, 5.02], [9.89, 1.79, 4.42], [4.84, 0.78, 7.3], [3.12, 10.42, 2.41], [5.27, 0.46, 8.68], [5.64, 9.91, 1.19], [9.8, 6.63, 1.9], [3.8, 9.99, 3.52], [4.56, 2.18, 0.83], [9.33, 3.86, 1.23], [3.33, 8.26, 6.89], [4.64, 5.82, 8.53], [10.18, 6.46, 3.24], [9.37, 7.18, 4.22], [9.67, 10.36, 5.71], [3.07, 3.17, 9.22], [6.58, 4.24, 9.84], [4.28, 4.32, 5.38], [7.27, 6.98, 7.9], [1.11, 5.16, 10.39], [1.02, 8.68, 1.01], [0.85, 10.35, 4.04], [9.9, 3.27, 2.44], [10.13, 8.32, 8.8], [2.64, 0.49, 8.2], [1.12, 9.13, 6.22], [8.2, 8.04, 3.68], [7.3, 1.89, 9.04], [6.97, 6.23, 1.53], [2.51, 3.25, 3.8], [1.87, 4.49, 1.03]], "H": [[0.68, 7.87, 1.67], [3.07, 1.35, 6.22], [5.57, 1.09, 6.56], [4.36, 5.09, 6.14], [8.42, 5.01, 9.21], [2.18, 2.27, 4.18], [0.15, 2.41, 4.64], [3.11, 7.19, 1.49], [2.34, 5.38, 1.48], [8.62, 0.18, 2.98], [3.34, 3.0, 3.13], [5.46, 2.57, 5.04]], "Si": [[7.12, 3.99, 6.2], [5.72, 8.46, 5.72], [10.52, 4.7, 8.75], [3.71, 10.26, 9.44], [1.32, 10.28, 2.17], [4.54, 7.68, 8.24], [1.01, 7.31, 8.32], [7.22, 10.35, 0.23], [7.68, 9.86, 7.63], [6.23, 4.0, 3.28], [7.33, 9.62, 4.56], [8.69, 2.04, 5.96], [10.24, 9.28, 10.47], [0.46, 0.89, 0.27], [9.15, 2.17, 0.27], [4.04, 0.4, 0.95], [8.53, 7.44, 9.3], [6.68, 6.94, 4.25], [4.7, 2.16, 9.48], [7.8, 4.82, 0.53], [5.05, 5.3, 10.36], [8.28, 7.65, 1.79], [2.46, 7.68, 0.23], [2.99, 4.98, 8.52], [5.17, 8.28, 0.49], [5.66, 10.41, 3.06], [10.16, 5.42, 0.63], [1.61, 1.81, 8.95], [10.02, 2.51, 7.96], [3.45, 3.65, 0.41], [6.37, 5.25, 8.19], [6.09, 2.03, 1.96], [7.86, 6.28, 6.22], [1.06, 4.0, 2.71]]}}, "density": {"method": "It's an input.", "g_per_cm3": 2.36}, "pressure": {"method": "The static pressure at that density, in r²SCAN+rVV10 by our DFT code.", "known_error": "It was within 1.5 GPa of VASP's in 19 films. It depends on the quench, and isn't a prediction of a deposited film's stress.", "gpa": -2.5}, "thermal_conductivity": {"method": "Calculated by the harmonic theory of Allen and Feldman, in r²SCAN+rVV10 without spin, by our plane-wave PAW DFT code. That relaxed the cell's atoms again at its volume, to 0.003 eV/Å, and found its force constants by perturbation theory, at 500 eV and the k-point (¼, ¼, ¼). They were interpolated to 4×4×4 wavevectors. The long-ranged forces of the Born charges are left out in this cell, where the filled and empty levels at that k-point, which may be a defect's, lie within 0.5 eV, and the levels there are smeared by 0.05 eV. A mode's diffusivity sums its couplings to the others by the heat flux, and we gave that sum's delta function a Gaussian's standard deviation of 1.9 meV, which is four spacings of the lower half of the modes. The modes have Bose–Einstein statistics, and the structure is frozen at every temperature. Anharmonicity, the long free paths of sound waves, any electrons' heat and a film's interfaces are left out.", "known_error": "It failed its check, and can read far too low. For 17 films of silicon nitride, silicon and carbon at room temperature, it gave a median 0.7 of the measured value, and 0.4 to 1.0 for eight in ten. It told them apart no better than one constant does. Hydrogenated silicon came out at a third of the measured value, and a bulk diamond-like carbon at under a tenth. Three carbon films read 0.8 to 1.5 at room temperature, and 0.4 to 0.9 at 100 K.", "cautions": ["Some of these results are doubtful; see the notes after them."], "at_300_k_w_per_m_k": 1.04, "along_x_y_and_z_at_300_k_w_per_m_k": [1.15, 0.853, 1.1], "by_temperature_w_per_m_k": {"100 K": 0.446, "150 K": 0.683, "200 K": 0.847, "250 K": 0.959, "300 K": 1.04, "400 K": 1.13, "500 K": 1.18, "600 K": 1.21}, "notes_on_the_results": {"cautions": ["In this cell, halving or doubling the Gaussian changes the value at 100 K by 20%."]}}, "run_times": ["r²SCAN+rVV10 relaxation, perturbation theory and Allen–Feldman sums in our DFT code (107 atoms): 513 s on 16 vCPUs (AMD EPYC)."]}